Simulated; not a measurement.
{"step": "Cu(hfac)(cod)* → Cu(cyclo[CH2CH2CHCHCH2CHCHCH])(hfac)* + H*", "abbreviations": {"cod": "1,5-cyclooctadiene, C8H12", "hfac": "hexafluoroacetylacetonate, C5HO2F6"}, "face": "θ-CuAl₂(101)", "about": "Part of a network of reactions for the thermal atomic layer deposition of CuAl2 on itself. The slab was cut from the crystal at rev-vdW-DF2's lattice (a = 6.044, c = 4.870 Å), and is 6.3 Å thick, with its lowest 42% of atoms held and Al and Cu outermost. In rev-vdW-DF2 its surface energy is 20% above that of the lowest face that was tried, (001), at chemical potentials midway between those of the film's equilibria with its two neighbouring solids. In rev-vdW-DF2's tests of this slab with Cl, CO and an adatom, a finer k-mesh than the energies' moved an energy of adsorption by up to 0.03 eV (2.5%), a wider cell (where the site was the same) by 0.01 eV (1.1%), and more held layers by 0.11 eV (10.4%), where the percentages are of those energies' mean size. By rev-vdW-DF2's static energies this ending would take up more Al even at the film's Al-poor limit, so a lone fragment here binds to a face that would probably be partly covered. The film is taken to be this form of the crystal, though it may grow in another, or be amorphous.", "method": "Plane-wave PAW DFT in our DFT code. rev-vdW-DF2 made the structures and vibrations, from starts that learned potentials proposed, and r²SCAN+rVV10, optB88-vdW and RPBE are single points on those structures. optB88-vdW is close kin to rev-vdW-DF2, so their agreement shows little, and RPBE has no dispersion, so it binds large fragments too weakly. A star marks what is adsorbed. Each fragment is alone in its cell on a clean face, where a film that grows is crowded and rough. Energies are electronic, with no zero-point energy unless they say so. The slab is Al64Cu32, with its lowest 40 atoms held, in a cell of 1.88 nm² by 25 Å, with a dipole correction. Its k-mesh is 2×2 shifted for structures and 2×2 shifted for energies, which are extrapolated from a Gaussian smearing of 0.2 eV. Each energy had a search for lower electronic states. rev-vdW-DF2's also tested for a magnet, and the other methods have spin only where it found one. Wavenumbers are with the slab held still, so by the reduced mass the stretch of a bond to one of its atoms is too low, by up to about half where that atom is much the lighter. Reactants and products are each at their lowest found, and apart, from runs that aren't among those timed here. For a metal complex that any cycle doses, a whole silane, H2, O2, O3 and N2O, that is only among the forms in which it lands from the gas. Free molecules and solids were relaxed in rev-vdW-DF2 too, in cells and meshes of their own, and each method has one cutoff for them and the slab. Atoms count as bonded within 1.22 times the sum of their covalent radii plus 0.1 Å, and hollows of different stacking aren't told apart.", "search": "The learned potential PET-MAD began 18 scans and 40 guesses with the bonds half made, and refined the lowest, which it also tried at 24 other places. Another learned potential climbed from 32 copies of the lowest tops. DFT tried 3 of the lowest paths, and a lower one may exist. Moves between sites and conformers are taken to be faster than the step. One calculator jumped between all these structures, which is the likely cause of any warning on its trajectory's energy.", "known_errors": ["Against 15 barriers of small molecules on Ru, Rh, Ir and NiAl, derived from measurements (three are those of functionals that match molecular beams, one of them RPBE), the mean absolute error was 0.41 eV (46% of the mean size) in rev-vdW-DF2, 0.50 (55%) in r²SCAN+rVV10, 0.35 (39%) in optB88-vdW and 0.16 (18%) in RPBE. On average rev-vdW-DF2 put the 7 from the gas 0.56 eV (77%) too low, the 5 splittings on the surface 0.29 eV (31%) too low and the 3 recombinations 0.28 eV (22%) too high. In rev-vdW-DF2, 29 differences between them of over 0.2 eV (0.87 on average) were 58% off, and 86% had the right sign. So rev-vdW-DF2 missed our pass mark (0.2 eV and 25%, with differences under 50% off and 85% right in sign). RPBE met it. Trends between faces are barely tested. No measured case had a halogen, a precursor or a large ligand, or was on Mo or a silicide.", "In all 26 whole reactions that were checked against tabulated enthalpies (of metal halides, carbonyls and RuO₄), all four methods put the way from the gaseous precursor to the film too far uphill, by a mean 1.6 to 1.9 eV a molecule (47% to 57% of the mean size). Their spread doesn't show this error, and how it's shared among the steps is unknown.", "A random 162 steps were searched again on PET-MAD alone, about three times as hard and from another seed. In rev-vdW-DF2 its top was over 0.1 eV lower (about 14% of a typical barrier) in 24, and that much higher in 11. Only 10 of the lower ones were converged saddles that lead to the products, and those were at most 0.5 eV lower.", "As a test of the program alone, VASP made r²SCAN+rVV10 single points on the same structures for 1099 steps of smaller fragments without spin. Its barriers differed from our DFT code's by a mean 0.004 eV (0.6% of their mean size), and by at most 0.03."], "outcome": "The top is a saddle that was converged on DFT's forces, with a negative curvature along its mode. DFT relaxations from its two sides gave the structures before and after it. Those could stop at 0.05 eV/Å, so either may be a shelf and no true minimum.", "top_above_the_reactants_eV": {"rev-vdW-DF2": 1.36, "r²SCAN+rVV10": 1.39, "optB88-vdW": 1.42, "RPBE": 1.41, "range": "0.06 eV, 4% of their mean size (0.06 eV without RPBE)"}, "top_above_the_free_molecule_eV": {"rev-vdW-DF2": -1.19, "r²SCAN+rVV10": -1.47, "optB88-vdW": -1.44, "RPBE": 1.22, "range": "2.69 eV, 202% of their mean size (0.28 eV without RPBE)", "signs": "differ, but only by RPBE's"}, "reaction_energy_eV": {"rev-vdW-DF2": 0.23, "r²SCAN+rVV10": -0.01, "optB88-vdW": 0.3, "RPBE": 0.4, "range": "0.41 eV, 174% of their mean size (0.31 eV without RPBE)", "signs": "too near zero to tell"}, "rates": {"about": "By transition-state theory, at kT/h over the highest in free energy of the top and the two sides, with no tunnelling, diffusion or count of equivalent paths. Where two fragments meet, a constant is per site, and is to be multiplied by both coverages. The adsorbate's atoms vibrate harmonically on a rigid slab, with imaginary modes and those under 50 cm⁻¹ raised to that, which understates the entropy of what is loosely bound.", "°C": [200, 300, 400], "forward": {"rev-vdW-DF2_zero_point_change_to_the_top_eV": -0.22, "rev-vdW-DF2_prefactor_over_the_top_at_300_°C_per_s": "7.6e+12", "log10_rate_constant_per_s": {"rev-vdW-DF2": [0.7, 2.9, 4.5], "r²SCAN+rVV10": [0.3, 2.6, 4.2], "optB88-vdW": [0.0, 2.3, 4.0], "RPBE": [0.1, 2.4, 4.1], "range": [0.7, 0.6, 0.5], "range_without_RPBE": [0.7, 0.6, 0.5]}}, "backward": {"rev-vdW-DF2_zero_point_change_to_the_top_eV": -0.06, "rev-vdW-DF2_prefactor_over_the_top_at_300_°C_per_s": "6.1e+12", "log10_rate_constant_per_s": {"rev-vdW-DF2": [1.2, 3.3, 4.8], "r²SCAN+rVV10": [-1.6, 1.0, 2.8], "optB88-vdW": [1.4, 3.4, 4.9], "RPBE": [2.6, 4.4, 5.7], "range": [4.2, 3.4, 2.9], "range_without_RPBE": [3.0, 2.4, 2.1]}}, "from_the_gas": {"about": "Of an ideal gas that is trapped at every collision, and then either leaves or takes this step, on 15 sites a nm².", "collisions_per_site_and_s_at_10_Pa": [4100.0, 3800.0, 3500.0], "log10_chance_per_collision": {"rev-vdW-DF2": [0.0, 0.0, 0.0], "r²SCAN+rVV10": [0.0, 0.0, 0.0], "optB88-vdW": [0.0, 0.0, 0.0], "RPBE": [-17.5, -15.5, -14.0], "range": [17.5, 15.5, 14.0], "range_without_RPBE": [0.0, 0.0, 0.0]}}}, "in_rev-vdW-DF2": {"apart": {"Cu(hfac)(cod)*": "Cu to 1 Al; O to 2 Al; O to 1 Al", "Cu(cyclo[CH2CH2CHCHCH2CHCHCH])(hfac)*": "Cu to 2 Al and 1 Cu; C to 1 Al; O to 1 Al (×2); C to 1 Cu", "H*": "H to 1 Al and 1 Cu"}, "along_the_path": {"before": {"eV_against_the_top_on_the_structures_mesh": -0.9, "parting_C19–H20_Å": 1.11, "bonded": "Cu to 1 Al and 1 Cu; O to 1 Al; O to 1 Al and 1 Cu"}, "top": {"eV_against_the_top_on_the_structures_mesh": 0.0, "parting_C19–H20_Å": 1.61, "bonded": "Cu to 2 Al and 1 Cu; C to 1 Al; H to 1 Al; O to 1 Al (×2)"}, "after": {"eV_against_the_top_on_the_structures_mesh": -0.73, "parting_C19–H20_Å": 3.16, "bonded": "Cu to 2 Al and 1 Cu; C to 1 Al; H to 1 Al; O to 1 Al (×2)"}}, "at_the_top": {"bonds_to_the_slab_Å": {"Cu1–Cu(s)": [2.39], "Cu1–Al(s)": [2.62, 2.75], "C4–Al(s)": [2.17], "H20–Al(s)": [1.98], "O22–Al(s)": [1.88], "O27–Al(s)": [1.85]}, "own_bonds_Å": {"C2–C4": 1.44, "C4–C6": 1.53, "C6–C9": 1.53, "Cu1–C12": 2.29, "C9–C12": 1.5, "Cu1–C14": 2.21, "C12–C14": 1.37, "C14–C16": 1.51, "C2–C19": 1.39, "C16–C19": 1.52, "Cu1–H20": 1.79, "Cu1–O22": 2.18, "O22–C23": 1.35, "C23–C24": 1.39, "C24–C26": 1.39, "C26–O27": 1.34, "C26–C28": 1.5, "C28–F29": 1.36, "C28–F30": 1.35, "C28–F31": 1.37, "C23–C32": 1.5, "C32–F33": 1.36, "C32–F34": 1.37, "C32–F35": 1.37}, "bader_charge_e": -2.27, "bader_charges_e": {"Cu1": 0.21, "C2": -0.06, "C4": -0.47, "C6": 0.05, "C9": 0.04, "C12": -0.09, "C14": -0.09, "C16": 0.06, "C19": -0.05, "O22": -1.31, "C23": 0.56, "C24": 0.0, "C26": 0.6, "O27": -1.31, "C28": 1.7, "F29": -0.64, "F30": -0.63, "F31": -0.63, "C32": 1.7, "F33": -0.63, "F34": -0.63, "F35": -0.63}, "work_function_eV": {"clean": 4.58, "with_it": 4.28}, "d_band_centre_of_the_bonded_atoms_when_clean_eV": -3.3, "moment_of_the_cell_μB": 0.78, "largest_move_of_a_slab_atom_Å": 0.44, "wavenumbers_cm-1": "1011i 26 31 37 38 45 68 69 70 86 95 106 109 112 145 152 152 168 182 198 210 228 244 253 256 265 296 308 315 329 367 382 398 455 477 490 504 521 555 570 580 599 618 626 638 667 693 705 721 772 776 810 816 823 828 861 878 904 936 960 972 998 1010 1010 1018 1026 1043 1043 1054 1083 1106 1144 1165 1188 1194 1215 1234 1250 1266 1290 1310 1312 1339 1353 1378 1381 1393 1398 1418 1442 1477 1495 1575 2852 2907 2918 2924 2941 2960 2987 2989 3026 3034 3068 3131", "structure_Å": "Cu1 0.00 0.00 1.46; C2 0.40 -3.55 2.19; H3 0.02 -4.41 1.63; C4 1.82 -3.35 2.07; H5 2.32 -4.32 1.90; C6 2.65 -2.51 3.04; H7 3.69 -2.85 2.95; H8 2.35 -2.77 4.07; C9 2.71 -0.98 2.90; H10 3.50 -0.62 3.58; H11 3.10 -0.74 1.89; C12 1.52 -0.11 3.16; H13 1.77 0.95 3.16; C14 0.26 -0.42 3.62; H15 -0.32 0.43 3.98; C16 -0.34 -1.77 3.92; H17 -1.33 -1.59 4.37; H18 0.26 -2.29 4.69; C19 -0.57 -2.71 2.74; H20 -0.78 -1.61 1.59; H21 -1.59 -3.11 2.69; O22 -1.83 1.19 1.56; C23 -2.36 1.38 2.79; C24 -3.33 0.54 3.33; H25 -3.61 0.67 4.38; C26 -3.94 -0.46 2.59; O27 -3.86 -0.55 1.26; C28 -4.77 -1.53 3.23; F29 -6.00 -1.65 2.65; F30 -4.97 -1.30 4.55; F31 -4.19 -2.76 3.13; C32 -1.87 2.60 3.50; F33 -2.17 2.58 4.82; F34 -0.51 2.74 3.39; F35 -2.40 3.75 2.99; Al(s) -0.79 -1.67 -0.39; Cu(s) 1.41 -0.38 -0.43; Al(s) 1.17 2.06 0.06; Al(s) 1.86 -2.74 -0.01; Al(s) -2.98 0.66 0.18"}}, "notes": ["Whatever has over nine atoms other than H is in a wider cell than the rest. Each energy is taken against its own cell's clean slab.", "Past the top further bonds part, to give CuH(cyclo[CH2CH2CHCHCH2CHCHCH])* + hfac*, so the path doesn't end at the equation's products, and any backward rate follows only from detailed balance."], "doubts": ["Some of these results are doubtful; see the notes after them."], "notes_on_the_results": {"doubts": ["On PET-MAD the molecule broke as it landed in 14 of 112 tries, so it probably also has a faster way to split than this one."]}, "run_times": ["a search for a fragment's poses with the learned potential PET-MAD (131 atoms): 1,926 s on 16 vCPUs (AMD EPYC).", "a search for a step's saddles with the learned potential PET-MAD (131 atoms): 2,415 s on 16 vCPUs (Intel Xeon).", "rev-vdW-DF2 search for a saddle and its ends in our DFT code, with the learned potential PET-MAD choosing the steps (131 atoms): 2,752 s on 16 vCPUs (AMD EPYC).", "rev-vdW-DF2 relaxation of a slab in our DFT code (96 atoms): 142 s on 16 vCPUs (Intel Xeon).", "rev-vdW-DF2 single point on a slab in our DFT code, with a search for lower electronic states, 3 runs (96 to 131 atoms): 40 to 417 s each on 16 vCPUs (AMD EPYC, Intel Xeon).", "r²SCAN+rVV10 single point on a slab in our DFT code, with a search for lower electronic states, 2 runs (96 to 131 atoms): 136 to 194 s each on 16 vCPUs (AMD EPYC, Intel Xeon).", "optB88-vdW single point on a slab in our DFT code, with a search for lower electronic states, 2 runs (96 to 131 atoms): 31 to 432 s each on 16 vCPUs (AMD EPYC, Intel Xeon).", "RPBE single point on a slab in our DFT code, with a search for lower electronic states, 2 runs (96 to 131 atoms): 27 to 355 s each on 16 vCPUs (AMD EPYC, Intel Xeon).", "searches for saddles and their ends with a learned potential, and not DFT (131 atoms): 14 s on one shared H100.", "rev-vdW-DF2 force constants of an adsorbate by finite differences in our DFT code, 6 runs (131 atoms): 1,425 to 4,339 s each on 16 vCPUs (AMD EPYC, Intel Xeon)."]}